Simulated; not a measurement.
{"molecule": "Hf(SiH3)4", "what": "The cross section and rate for the ionisation of tetrakis(silyl)hafnium by electrons, with its polarisability, in the gas", "formula": "H12HfSi4", "ligands": {"SiH3": "silyl"}, "about": "Each species is calculated as one molecule in vacuum, in its lowest form found. Molecules are chosen to fill series, and some have never been made.", "series": ["The ions of M(SiH3)4, in the gas", "The ions of HfX4, in the gas", "The ions of Hf(SiH3)₄₋ₙClₙ, in the gas", "The ions of Hf(SiH3)₄₋ₙ(NMe2)ₙ, in the gas", "The ions of Hf(SiH3)₄₋ₙ(OMe)ₙ, in the gas"], "method": {"structure": "The lowest form found of the neutral, a singlet, from starts that the learned potential OrbMol-v2 proposed. It was relaxed in ωB97X-D3(BJ), in PySCF.", "cross_section": "The binary-encounter-Bethe (BEB) model of Kim and Rudd (Phys. Rev. A 50, 3954), a formula with no fitted constant, on the binding and kinetic energies of Hartree–Fock orbitals from PySCF 2.15.1. Those are in def2-TZVP. The level with the largest share (97%) of the orbital that ωB97X-D3(BJ)'s ion lacks is moved to ωB97M-V's vertical ionisation energy, as is any that lies above that, and the others keep Hartree–Fock's energies, which are often too deep. The rates depend strongly on those levels, so they're rougher than the peak. It's the total over all the ions that a collision gives, but leaves out excitation followed by autoionisation. Orbitals of like energies are listed together. Atoms beyond Ne have that basis uncontracted, and SBKJC core potentials, after Huo and Kim (Chem. Phys. Lett. 319, 576). Ionisation from those cores is left out.", "on_G₀W₀'s_levels": "The same sum, on ωB97X-D3(BJ)'s orbitals in that basis, with their binding energies from PySCF's G₀W₀ (density-fitted, by analytic continuation), and with no level moved. Each estimates a band of the photoelectron spectrum, without spin–orbit coupling, though beyond about 20 eV a real band often breaks up into satellites. Levels that DFT puts deeper than 40 eV only keep DFT's energies, and are marked so. A level's make-up is Löwdin's, in the free atoms' orbitals.", "dipole_and_polarisability": "ωB97M-V without its VV10 term, in PySCF, with all electrons in x2c-TZVPPall and diffuse functions. The polarisability is the electronic part alone, from the dipole in small static fields."}, "checks_against_measurements": ["On 1 measured peak cross section of a transition metal's compound, BEB on Hartree–Fock's levels is off by 0.30 Å² (2.0%), but that is too few to judge. BEB on G₀W₀'s levels is off by 9.7%.", "The rates, and the cross sections away from the peak, aren't checked.", "On 23 measured first photoelectron bands of transition metals' compounds (mostly closed shells), G₀W₀ is off by a mean of 0.25 eV (2.6%) and at most 0.7 eV, which passes the limit of 5% that was set beforehand. Their deeper levels aren't checked.", "On 16 measured polarisabilities (of hydrides, halides, three metallocenes and OsO4), ωB97M-V is off by a mean of 0.31 Å³ (3.6%), which passes the limit of 6% that was set beforehand, as do its trends. It had no case like this one, so this counts as unchecked."], "vertical_ionisation_energy_eV": {"ωB97M-V": 9.03, "PBE0-D3(BJ)": 8.71, "r²SCAN-D4": 8.53, "B2GP-PLYP-D3(BJ)": 8.93, "CCSD(T)": 9.17}, "Hartree–Fock_orbitals_[binding_eV,kinetic_eV,electrons]": [[9.9, 18.2, 6, "moved to the ionisation energy"], [11.7, 13.0, 2], [13.1, 14.1, 16], [19.4, 8.8, 8], [46.2, 43.7, 6], [83.0, 33.2, 2]], "BEB_cross_section_Å²": {"10 eV": 0.671, "12 eV": 2.1, "15 eV": 5.68, "20 eV": 11.7, "30 eV": 19.2, "50 eV": 23.2, "70 eV": 23.0, "100 eV": 21.2, "200 eV": 15.6, "500 eV": 8.6, "1000 eV": 5.08}, "its_peak": {"eV": 58, "Å²": 23.4}, "BEB_rate_coefficient_for_Maxwellian_electrons_m³_per_s": {"kT = 2 eV": {"value": 1.1e-15, "with_the_methods'_highest_and_lowest_ionisation_energies": [1e-15, 1.5e-15]}, "kT = 3 eV": {"value": 7.7e-15, "with_the_methods'_highest_and_lowest_ionisation_energies": [7.4e-15, 9.3e-15]}, "kT = 5 eV": {"value": 4.4e-14, "with_the_methods'_highest_and_lowest_ionisation_energies": [4.3e-14, 4.9e-14]}, "kT = 10 eV": {"value": 2e-13, "with_the_methods'_highest_and_lowest_ionisation_energies": [2e-13, 2.1e-13]}}, "on_G₀W₀'s_levels": {"G₀W₀_levels_[binding_eV,kinetic_eV,electrons,make-up]": [[9.3, 18.8, 6, "54% Si 3p, 28% Hf 5d"], [11.2, 13.1, 2, "54% Si 3p, 28% Hf 6s"], [12.5, 14.2, 16, "57% H 1s, 39% Si 3p"], [17.6, 8.7, 8, "52% Si 3s, 41% H 1s"], [42.2, 43.6, 6, "99% Hf 5p", "DFT's"], [74.6, 33.7, 2, "97% Hf 5s", "DFT's"]], "BEB_cross_section_Å²": {"10 eV": 0.457, "12 eV": 1.88, "15 eV": 6.23, "20 eV": 12.9, "30 eV": 20.8, "50 eV": 24.8, "70 eV": 24.5, "100 eV": 22.5, "200 eV": 16.4, "500 eV": 9.04, "1000 eV": 5.34}, "its_peak": {"eV": 56, "Å²": 24.9}, "BEB_rate_coefficient_for_Maxwellian_electrons_m³_per_s": {"kT = 2 eV": 1.1e-15, "kT = 3 eV": 8e-15, "kT = 5 eV": 4.7e-14, "kT = 10 eV": 2.1e-13}, "agreement": "Its first level, at 9.28 eV, is 3% above ωB97M-V's vertical ionisation energy. Its peak is 7% above that on Hartree–Fock's levels, and its rate at kT = 3 eV is 4% above theirs."}, "in_ωB97M-V": {"dipole_moment_D": 0.0, "mean_polarisability_Å³": 26.8}, "atoms_in_ωB97X-D3(BJ)_Å": "Hf 0.000 0.000 0.000; Si 0.579 -0.089 -2.652; H 1.387 -1.297 -3.003; H -0.660 -0.132 -3.488; H 1.363 1.106 -3.089; Si -2.087 -1.655 0.526; H -2.168 -2.001 1.978; H -1.978 -2.943 -0.226; H -3.395 -1.036 0.149; Si -0.661 2.540 0.699; H -1.434 2.580 1.978; H -1.503 3.201 -0.344; H 0.551 3.395 0.891; Si 2.167 -0.798 1.428; H 2.098 -0.335 2.848; H 2.293 -2.288 1.458; H 3.439 -0.262 0.853", "run_times": ["ωB97X-D3(BJ) relaxations of a neutral species, with its vibrations, and its single points in four functionals and with spin–orbit coupling, and its ions at that structure, its Hartree–Fock orbitals and its dipole in small fields, in PySCF (17 atoms): 1,163 s on 8 vCPUs (Intel Xeon).", "ωB97X-D3(BJ) single points of a neutral and its cation, with the neutral's Hartree–Fock orbitals and G0W0 levels, in PySCF (17 atoms): 178 s on 8 vCPUs (Intel Xeon)."]}